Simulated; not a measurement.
{"formula": "SrBi2Ta2O9", "space_group": "Cmc2_1", "property": "vacancy", "of": {"defect": "Sr vacancy", "charge": 0}, "method": {"name": "r²SCAN+rVV10 supercell, relaxed in a fixed cell", "program": "dft", "known_error": "In 25 pure metals the vacancy's energy was 0.3 eV from the measured one on average and up to 1.1 eV off, and five vacancies other than O's in compounds with a gap were 0.2 to 1.1 eV too low; no alloy or metallic compound was checked, and of magnetic compounds only two oxides, whose O vacancies were 0.3 and 0.9 eV too high."}, "notes": ["Only the neutral defect was calculated, though in a crystal with a gap a charged one may cost less.", "The values leave out spin–orbit coupling.", "The remaining notes are on the crystal's structure and ground state.", "A crystal with this formula and space group has been made, but this one began from another, predicted structure, and needn't have the same arrangement of atoms.", "Without spin–orbit coupling, a wide gap in r²SCAN+rVV10 of an oxide of Bi is typically within about 10% of the measured edge of absorption.", "With spin–orbit coupling a gap in r²SCAN+rVV10 is usually too narrow, so it needn't be nearer the real one than the gap without."], "caution": "Some of these results are doubtful; see the notes after them.", "values": {"formation_energy_with_its_atom_put_in_its_element_eV": null, "element_as": null, "change_of_net_moment_muB": null}, "structure": {"cell": {"a": 30, "b": 5.529, "c": 5.512}, "sites": [["Sr", "4a", 0, 0.2452, 0], ["Bi", "8b", 0.1978, 0.2712, 0.564], ["Ta", "8b", 0.0691, 0.2536, 0.5001], ["O", "4a", 0, 0.2089, 0.5018], ["O", "8b", 0.0556, 0.5009, 0.7503], ["O", "8b", 0.0685, -0.0011, 0.2522], ["O", "8b", 0.131, 0.324, 0.5017], ["O", "8b", 0.2154, 0.39, 0.2151]], "relaxed_in": "r²SCAN+rVV10", "starting_structure": "a calculated one from the Materials Project"}, "ground_state": {"method": "r²SCAN+rVV10", "program": "dft", "energy_above_hull_meV_per_atom": 120, "magnetic_order": "none"}, "notes_on_the_results": {"notes": ["Another defect let the crystal relax to a form that is 8 meV per atom lower, so the crystal is unstable at 0 K, and these numbers are for the undistorted form.", "Its energy isn't settled. Of the 65 atoms over 5.0 Å away, it moves 33 by more than the 0.5 Å that is allowed. The largest such move is O's 2.07 Å, so the supercell may be too small for it, or the crystal unstable. With the atom put back, the supercell doesn't return to the crystal's state, but stays 0.49 eV above it. In a supercell of 112 atoms that repeats every 11.1 Å, the calculation gave 10.06 eV for the vacancy, against fcc Sr (space group Fm-3m, ferromagnetic in r²SCAN+rVV10, unlike the real metal; the moments lower that metal by about 8 meV per Sr atom). Relaxed again without the vacancy, the supercell stays 0.49 eV above the undistorted crystal, so the vacancy is set against the undistorted one, with only 0.05 eV taken off for that. A lone vacancy's energy in this crystal may be very different, so nothing here counts as a value. A learned potential (PET-OMat) gave DFT its first guess. Four further starting structures for DFT had a new bond between two of the vacancy's anions. Those gave no clearly lower form.", "The remaining notes are on the crystal's structure and ground state.", "The crystal's relaxation moved far from the starting structure.", "The crystal lies 120 meV per atom above another structure of this formula, a measured one (COD 1525918) in space group Cmc2_1 too but with its atoms arranged differently."]}, "run_times": {"this_property": ["The learned potential PET-OMat, relaxations of a supercell with a vacancy (111 atoms, 1 defect position): 6.5 min on 16 vCPUs (AMD EPYC).", "r²SCAN+rVV10 relaxation in a fixed cell, 10 runs (3 k-points): from 67 s (112 atoms, 9 steps) to 7.9 min (111 atoms, spin-polarised, 16 steps) on 16 vCPUs, summing to 30 min.", "r²SCAN+rVV10 single point, 18 runs: from 31 s (111 atoms, 3 k-points, spin-polarised) to 2.2 min (112 atoms, 12 k-points) on 16 vCPUs, summing to 21 min.", "r²SCAN+rVV10 single point (28 atoms, 12 k-points): 16 s on 4 vCPUs (Intel Xeon).", "Together these used 15 vCPU-hours.", "Its runs, timed or not, include those on the perfect crystal, but not any shared ones behind its element's energy."]}}